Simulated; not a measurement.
{"property": "hyperfine couplings of a paramagnetic defect, as ESR and ENDOR would see them", "host": "wurtzite AlN", "formula": "AlN", "defect": "Be on a site of Al next to a vacancy of N", "symbol": "Be_Al–v_N", "charge": -1, "spin_S": "1/2", "method": "Every coupling is calculated by DFT, and not measured, in the plane-wave PAW program VASP 6.6.1 (a patched build), with the tensors as in Szász, Hornos, Marsman and Gali (Phys. Rev. B 88, 075202). Each is under its method's name: the screened hybrid HSE06; DD-PBE0, an unscreened hybrid with a share of 1/ε∞ = 0.236 of exact exchange (with ε∞ from r²SCAN in our DFT code); the meta-GGA r²SCAN; or the GGA PBEsol. With less exact exchange a trapped carrier tends to spread further. The cell has 160 sites, on r²SCAN's lattice from our DFT code, with the Γ point alone, a cutoff of 400 eV and the PAW files Al_GW, Be_sv and N. The starting structure and the spin came from an earlier search over sites, shapes and spins, in r²SCAN and HSE06 in our DFT code. HSE06 relaxed it at that spin, aiming at forces under 0.05 eV/Å. Each method was then made self-consistent at that one structure and spin, from HSE06's orbitals. To show the one k-point's error, which is probably smaller in the hybrids, PBEsol was also run on a 2×2×2 Monkhorst–Pack mesh. The contact term includes VASP's perturbative term for the core's polarisation at N, which VASP finds with a GGA's potential in every method. It leaves out the frozen core's polarisation at Al. The calculation is scalar-relativistic, with no spin–orbit coupling, and so has no g shift and no orbital term. It has no vibrations either. Nuclear spins, moments and abundances are from EasySpin's table, after Stone (IAEA INDC(NDS)-0658 and 0650).", "lab_check": "For nuclei other than transition-metal guests' own, the method passed its check against 73 measured couplings of 45 centres: HSE06's median error in a coupling's size was 7%, with 65 within 30%. DD-PBE0's was 7%, r²SCAN's 10% and PBEsol's 19%. HSE06's median error in 16 measured quadrupole couplings' sizes was 8%, and 58 of 71 centres had the point group of their source's model. Signs weren't checked, and many of the measured values were read from abstracts or from others' tables. Another 8 measured centres have no finished calculation.", "known_error": "In tests in HSE06 on a few centres, the largest coupling of the atom with the most spin changed by up to 7% in a cell twice as large (5 centres, in SiC, AlN, Si₃N₄ and HfO₂), by up to 3% with a higher cutoff and finer grids (9 centres), and by under 1% when relaxed further (10). In the first two of those tests, weaker couplings changed by up to 11% and 6%. All of those were at the Γ point. For five more centres in smaller cells of InGaZnO₄, In₂O₃ and ZnO, three of them at a mean-value point, the higher cutoff and finer grids changed none by over 4%. In narrower gaps the spin reaches further, and the errors are larger: for Se⁺ in Si, in PBEsol, 512 sites on a mesh changed the nearest Si's coupling by about 20%, and a weaker one by over a factor of two. Each PAW file was tested on a few small radicals or free ions, against all-electron X2C in PySCF in the same functional, with the coupling's operator by our own code. Each isotope below has VASP's error in a for the worst test with s-like spin, and for the worst with pure p or d spin, whose a comes from polarisation alone, where there was such a test. Those errors are percentages of the all-electron HSE06 value, and a positive one lies on the side away from zero. With p or d spin, much of r²SCAN's and PBEsol's difference from HSE06 in a is this error in the core's treatment, so b and the atoms' spins compare the functionals more fairly. The field gradients weren't tested in that way. Quadrupole couplings of B, Zn, Ga, Ge and In may be somewhat off. Searching 61 defects again, with three times the random moves, found a lower state at 7 of their 183 stable charges (4%).", "definitions": "Couplings are for H = S·A·I, with the state's whole spin S, and include the sign of the isotope's magnetic moment. The isotropic part a is the contact term. The axial part b is half of the dipolar principal value of largest size, so an axial tensor has a + 2b along its axis and a − b across it. At g = 2, 28.0 MHz splits a line by 1 mT. Vzz is the electric field gradient's principal value of largest size, and η is |Vxx − Vyy|/|Vzz|. In the methods other than HSE06, b and Vzz are from the principal values whose axes lie nearest to HSE06's. An atom's spin is the net spin, in electrons, of all the space that is nearer to it than to any other atom, so a vacancy's is shared among its neighbours. The parts by angular momentum are those within its PAW sphere, which misses much of a diffuse orbital and can take in some of a neighbour's. Places are in Å from the defect's middle. They and the axes are in the Cartesian frame of the primitive cell below. A small v is a vacancy.", "notes": ["The quadrupole coupling of Al may be somewhat too small, through its PAW file.", "The quadrupole coupling of Be may be somewhat too large, through its PAW file.", "In r²SCAN the a of Be is a little rough. "], "structure_in_HSE06": {"in_words": "One Be lies 0.38 Å from a 4-fold site of Al, with 3 N at 1.71 to 1.72 Å. A 4-fold site of N is empty, 2.27 Å from the Be.", "atoms_as_element_x_y_z_spin": ["Be 0.93 0.54 0.36 0.01", "N 2.14 -0.47 -0.32 0.01", "N 0.66 2.09 -0.32 0.01", "N 0.64 0.37 2.06 0.00", "Al -1.02 -2.17 0.24 0.16", "Al -2.42 0.21 0.26 0.16", "Al -0.92 -0.55 -2.26 0.26"]}, "spin_on_all_atoms_by_element": {"HSE06": {"Al": 0.71, "Be": 0.01, "N": 0.28}, "DD-PBE0": {"Al": 0.71, "Be": 0.01, "N": 0.28}, "r²SCAN": {"Al": 0.71, "Be": 0.0, "N": 0.29}, "PBEsol": {"Al": 0.7, "Be": 0.01, "N": 0.29}, "PBEsol on the mesh": {"Al": 0.7, "Be": 0.01, "N": 0.29}}, "isotopes": {"⁹Be": {"I": "3/2", "γ/2π_MHz/T": -5.983, "Q_barn": 0.0529, "natural_abundance_percent": 100.0, "tests_on_radicals": {"with s-like spin": {"all_electron_a_in_HSE06_MHz": -180, "VASP's_error_percent": {"HSE06": 0, "r²SCAN": -8, "PBEsol": 1}}, "VASP's_error_in_b_in_HSE06_percent": -4}}, "²⁷Al": {"I": "5/2", "γ/2π_MHz/T": 11.103, "Q_barn": 0.1466, "natural_abundance_percent": 100.0, "tests_on_radicals": {"with s-like spin": {"all_electron_a_in_HSE06_MHz": 640, "VASP's_error_percent": {"HSE06": -1, "r²SCAN": -5, "PBEsol": 0}}, "with pure p spin": {"all_electron_a_in_HSE06_MHz": -118, "VASP's_error_percent": {"HSE06": 4, "r²SCAN": 11, "PBEsol": -4}}, "VASP's_error_in_b_in_HSE06_percent": 0}}, "¹⁴N": {"I": "1", "γ/2π_MHz/T": 3.078, "Q_barn": 0.02044, "natural_abundance_percent": 99.632, "tests_on_radicals": {"with s-like spin": {"all_electron_a_in_HSE06_MHz": 127, "VASP's_error_percent": {"HSE06": 2, "r²SCAN": 13, "PBEsol": 5}}, "with pure p spin": {"all_electron_a_in_HSE06_MHz": 26.2, "VASP's_error_percent": {"HSE06": 6, "r²SCAN": 67, "PBEsol": 22}}, "VASP's_error_in_b_in_HSE06_percent": 3}}}, "about_the_shells": "No symmetry was imposed on the runs. The approximate point group has those of the crystal's operations that keep the nearby atoms within 0.07 Å (0.2 Å in a flexible network, if its bonds match), and the main spins and their couplings within 15%, in HSE06 or on a mesh if one was run. Spins and tensors are averaged over it, since the supercell and its k-point often have less symmetry than the defect. Where they split like nuclei by more than that, the group found is too low. A shell is the nuclei of one element that lie about as far from the defect's middle and whose principal values match within about 5% of the largest, by symmetry or by chance. Its values are their mean, and its place, neighbours and axis are those of one of them. Only the defect's own atoms, those with the most spin and the most strongly coupled are given, and none that lies nearly as close to the defect's image in the next cell. The values are for one frozen structure, whose spin can be gathered on fewer atoms than ESR finds. A real centre that hops or tunnels between like distortions shows their average, and one on another of the host's sites may differ.", "approximate_point_group": "Cs", "shells": [{"nucleus": "⁹Be", "count": 1, "role": "the defect's own", "place_Å": "0.93 0.54 0.36", "from_the_nearest_atom_with_the_most_spin_Å": 3.39, "neighbours": "3 N at 1.71 to 1.72 Å", "spin_on_each_atom": {"HSE06": 0.007, "DD-PBE0": 0.007, "r²SCAN": 0.002, "PBEsol": 0.008, "PBEsol on the mesh": 0.01}, "spin_in_its_sphere_in_HSE06": {"p": -0.001}, "isotropic_a_MHz": {"HSE06": 0.34, "DD-PBE0": 0.33, "r²SCAN": 0.35, "PBEsol": 0.21, "PBEsol on the mesh": 0.0}, "axial_b_MHz": {"HSE06": -0.18, "DD-PBE0": -0.18, "r²SCAN": -0.15, "PBEsol": -0.17, "PBEsol on the mesh": -0.19}, "principal_values_in_HSE06_MHz": [0.63, 0.41, -0.02], "axis_of_b_in_HSE06": "0.74 0.43 0.51", "quadrupole_coupling_eQVzz/h_MHz": {"HSE06": 1.93, "DD-PBE0": 1.93, "r²SCAN": 1.86, "PBEsol": 1.85, "PBEsol on the mesh": 1.85}, "η_in_HSE06": 0.05}, {"nucleus": "²⁷Al", "count": 1, "role": "the one with the most spin in HSE06", "place_Å": "-0.92 -0.55 -2.26", "neighbours": "3 N at 1.90 to 1.91 Å", "spin_on_each_atom": {"HSE06": 0.262, "DD-PBE0": 0.261, "r²SCAN": 0.272, "PBEsol": 0.237, "PBEsol on the mesh": 0.234}, "spin_in_its_sphere_in_HSE06": {"s": 0.048, "p": 0.062, "d": 0.002}, "isotropic_a_MHz": {"HSE06": 451, "DD-PBE0": 449, "r²SCAN": 474, "PBEsol": 405, "PBEsol on the mesh": 405}, "axial_b_MHz": {"HSE06": 24.5, "DD-PBE0": 24.4, "r²SCAN": 25.1, "PBEsol": 21.8, "PBEsol on the mesh": 21.3}, "principal_values_in_HSE06_MHz": [500, 427, 426], "axis_of_b_in_HSE06": "0.05 0.03 1.00", "quadrupole_coupling_eQVzz/h_MHz": {"HSE06": -0.94, "DD-PBE0": -0.95, "r²SCAN": -0.76, "PBEsol": -1.3, "PBEsol on the mesh": -1.24}, "η_in_HSE06": 0.12}, {"nucleus": "²⁷Al", "count": 2, "place_Å": "-1.02 -2.17 0.24", "from_the_nearest_atom_with_the_most_spin_Å": 2.98, "neighbours": "3 N at 1.92 to 1.96 Å", "spin_on_each_atom": {"HSE06": 0.156, "DD-PBE0": 0.157, "r²SCAN": 0.153, "PBEsol": 0.149, "PBEsol on the mesh": 0.148}, "spin_in_its_sphere_in_HSE06": {"s": 0.009, "p": 0.027, "d": 0.015}, "isotropic_a_MHz": {"HSE06": 85.2, "DD-PBE0": 86.1, "r²SCAN": 79.1, "PBEsol": 89.9, "PBEsol on the mesh": 93.0}, "axial_b_MHz": {"HSE06": 14.1, "DD-PBE0": 14.0, "r²SCAN": 14.6, "PBEsol": 12.3, "PBEsol on the mesh": 12.3}, "principal_values_in_HSE06_MHz": [113, 73.1, 69.2], "axis_of_b_in_HSE06": "-0.49 0.78 0.39", "quadrupole_coupling_eQVzz/h_MHz": {"HSE06": 5.1, "DD-PBE0": 5.1, "r²SCAN": 4.86, "PBEsol": 4.83, "PBEsol on the mesh": 4.76}, "η_in_HSE06": 0.94}, {"nucleus": "¹⁴N", "count": 2, "place_Å": "-0.92 -2.36 2.17", "from_the_nearest_atom_with_the_most_spin_Å": 4.78, "neighbours": "4 Al at 1.86 to 1.94 Å", "spin_on_each_atom": {"HSE06": 0.05, "DD-PBE0": 0.05, "r²SCAN": 0.052, "PBEsol": 0.048, "PBEsol on the mesh": 0.047}, "spin_in_its_sphere_in_HSE06": {"s": 0.009, "p": 0.024}, "isotropic_a_MHz": {"HSE06": 25.4, "DD-PBE0": 25.4, "r²SCAN": 27.2, "PBEsol": 22.7, "PBEsol on the mesh": 24.4}, "core's_part_of_a_in_HSE06_MHz": -1.39, "axial_b_MHz": {"HSE06": 1.94, "DD-PBE0": 1.94, "r²SCAN": 2.03, "PBEsol": 1.79, "PBEsol on the mesh": 1.69}, "principal_values_in_HSE06_MHz": [29.2, 23.5, 23.3], "axis_of_b_in_HSE06": "0.26 -0.60 0.75", "quadrupole_coupling_eQVzz/h_MHz": {"HSE06": 0.2, "DD-PBE0": 0.2, "r²SCAN": 0.22, "PBEsol": 0.21, "PBEsol on the mesh": 0.22}, "η_in_HSE06": 0.98}, {"nucleus": "¹⁴N", "count": 1, "place_Å": "0.62 0.36 -2.89", "from_the_nearest_atom_with_the_most_spin_Å": 1.9, "neighbours": "4 Al at 1.88 to 1.90 Å", "spin_on_each_atom": {"HSE06": 0.035, "DD-PBE0": 0.035, "r²SCAN": 0.036, "PBEsol": 0.034, "PBEsol on the mesh": 0.033}, "spin_in_its_sphere_in_HSE06": {"s": 0.006, "p": 0.018}, "isotropic_a_MHz": {"HSE06": 17.6, "DD-PBE0": 17.5, "r²SCAN": 18.8, "PBEsol": 17.3, "PBEsol on the mesh": 18.0}, "core's_part_of_a_in_HSE06_MHz": -1.06, "axial_b_MHz": {"HSE06": 1.5, "DD-PBE0": 1.51, "r²SCAN": 1.56, "PBEsol": 1.4, "PBEsol on the mesh": 1.32}, "principal_values_in_HSE06_MHz": [20.6, 16.2, 15.9], "axis_of_b_in_HSE06": "-0.54 -0.31 0.78", "quadrupole_coupling_eQVzz/h_MHz": {"HSE06": 0.13, "DD-PBE0": 0.13, "r²SCAN": 0.13, "PBEsol": 0.14, "PBEsol on the mesh": 0.16}, "η_in_HSE06": 0.13}, {"nucleus": "²⁷Al", "count": 2, "place_Å": "0.63 -3.23 2.72", "from_the_nearest_atom_with_the_most_spin_Å": 5.86, "neighbours": "4 N at 1.86 to 1.91 Å", "spin_on_each_atom": {"HSE06": 0.009, "DD-PBE0": 0.009, "r²SCAN": 0.009, "PBEsol": 0.01, "PBEsol on the mesh": 0.01}, "spin_in_its_sphere_in_HSE06": {"s": 0.002, "p": 0.003, "d": 0.001}, "isotropic_a_MHz": {"HSE06": 16.0, "DD-PBE0": 16.1, "r²SCAN": 17.5, "PBEsol": 15.7, "PBEsol on the mesh": 17.3}, "axial_b_MHz": {"HSE06": 1.41, "DD-PBE0": 1.41, "r²SCAN": 1.51, "PBEsol": 1.43, "PBEsol on the mesh": 1.44}, "principal_values_in_HSE06_MHz": [18.8, 14.7, 14.5], "axis_of_b_in_HSE06": "0.98 -0.19 -0.04", "quadrupole_coupling_eQVzz/h_MHz": {"HSE06": 2.82, "DD-PBE0": 2.82, "r²SCAN": 2.76, "PBEsol": 2.7, "PBEsol on the mesh": 2.67}, "η_in_HSE06": 0.95}, {"nucleus": "¹⁴N", "count": 2, "place_Å": "-0.94 -2.35 -2.90", "from_the_nearest_atom_with_the_most_spin_Å": 1.91, "neighbours": "4 Al at 1.88 to 1.91 Å", "spin_on_each_atom": {"HSE06": 0.028, "DD-PBE0": 0.028, "r²SCAN": 0.028, "PBEsol": 0.029, "PBEsol on the mesh": 0.027}, "spin_in_its_sphere_in_HSE06": {"s": 0.005, "p": 0.014}, "isotropic_a_MHz": {"HSE06": 15.2, "DD-PBE0": 15.2, "r²SCAN": 15.6, "PBEsol": 15.5, "PBEsol on the mesh": 14.3}, "core's_part_of_a_in_HSE06_MHz": -0.82, "axial_b_MHz": {"HSE06": 1.21, "DD-PBE0": 1.21, "r²SCAN": 1.21, "PBEsol": 1.15, "PBEsol on the mesh": 1.08}, "principal_values_in_HSE06_MHz": [17.6, 14.1, 13.9], "axis_of_b_in_HSE06": "0.05 0.62 0.79", "quadrupole_coupling_eQVzz/h_MHz": {"HSE06": 0.12, "DD-PBE0": 0.12, "r²SCAN": 0.14, "PBEsol": 0.14, "PBEsol on the mesh": 0.14}, "η_in_HSE06": 0.47}, {"nucleus": "¹⁴N", "count": 2, "place_Å": "-4.06 -0.54 -0.38", "from_the_nearest_atom_with_the_most_spin_Å": 3.66, "neighbours": "4 Al at 1.87 to 1.92 Å", "spin_on_each_atom": {"HSE06": 0.013, "DD-PBE0": 0.013, "r²SCAN": 0.014, "PBEsol": 0.012, "PBEsol on the mesh": 0.013}, "spin_in_its_sphere_in_HSE06": {"s": 0.001, "p": 0.004}, "isotropic_a_MHz": {"HSE06": 3.45, "DD-PBE0": 3.47, "r²SCAN": 4.48, "PBEsol": 2.53, "PBEsol on the mesh": 3.86}, "core's_part_of_a_in_HSE06_MHz": -0.28, "axial_b_MHz": {"HSE06": 0.54, "DD-PBE0": 0.54, "r²SCAN": 0.62, "PBEsol": 0.46, "PBEsol on the mesh": 0.47}, "principal_values_in_HSE06_MHz": [4.53, 2.93, 2.9], "axis_of_b_in_HSE06": "0.78 -0.28 0.55", "quadrupole_coupling_eQVzz/h_MHz": {"HSE06": -0.24, "DD-PBE0": -0.24, "r²SCAN": -0.24, "PBEsol": -0.25, "PBEsol on the mesh": -0.21}, "η_in_HSE06": 0.9}], "agreement_between_methods": {"about": "Each is against HSE06. The overlap is 1 − Σ|s − s′|/Σ(|s| + |s′|) over all atoms, and is 1 where their spins are the same. The counts and the mean are over the shells above that have a principal value of 5 MHz or more in HSE06, and the mean is of the changes' sizes, in the principal value whose axis lies nearest to that of HSE06's largest. DD-PBE0 has nearly HSE06's share of exact exchange in this host, so their agreement is little test.", "DD-PBE0": {"overlap_of_the_atoms'_spins": 1.0, "shells_with_the_same_sign_of_a": "6 of 6", "same_strongest_shell": true, "mean_change_in_the_largest_principal_value_percent": 0}, "r²SCAN": {"overlap_of_the_atoms'_spins": 0.98, "shells_with_the_same_sign_of_a": "6 of 6", "same_strongest_shell": true, "mean_change_in_the_largest_principal_value_percent": 6}, "PBEsol": {"overlap_of_the_atoms'_spins": 0.95, "shells_with_the_same_sign_of_a": "6 of 6", "same_strongest_shell": true, "mean_change_in_the_largest_principal_value_percent": 4}}, "host_crystal": {"space_group": "P6_3mc", "primitive_cell_Å": ["3.1071 0.0000 0.0000", "-1.5536 2.6908 0.0000", "0.0000 0.0000 4.9789"], "supercell_matrix": [[-4, 0, 0], [1, -2, 2], [2, 5, 0]], "nearest_image_Å": 12.4}, "run_times": ["a rough start in PBEsol or PBEsol+U, an HSE06 relaxation, and the couplings in HSE06 and then in the three other methods, and in PBEsol on a mesh, in VASP (159 atoms): 3,906 s on 16 vCPUs (Intel Xeon)."]}